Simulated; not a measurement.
{"formula": "Pb2AuBr6", "space_group": "P2_1/c", "property": "Mössbauer parameters", "of": {"nucleus": "197Au"}, "method": {"name": "r²SCAN+rVV10", "program": "dft", "known_error": "Those of linear gold(I) were 11 to 38% too small, and those of square-planar gold(III) up to 1.9 mm/s off, most of all where the measured one is near zero. These runs use the DFT code's usual PAW data, as the ground state did."}, "notes": ["The hyperfine field rests on the calculated magnetic order, leaves out its orbital and dipolar parts, which can be as large, and isn't given as a value. It has hardly been tested at this nucleus, and may be several times off.", "Spin–orbit coupling is left out, which can move the gradients at and beside Pb and Au. In our tests it moved some heavy elements' by next to nothing, and Bi's in Bi₂Se₃ by over half.", "The gradients are those of the magnetic state, whose order, uneven filling of the orbitals or slight distortion can give a site a gradient or an asymmetry that the structure's symmetry forbids.", "The line was fitted to shifts from −1.47 to +2.45 mm/s, so one outside that range may be further off.", "The remaining notes are on the crystal's structure and ground state.", "Without a U, the gap in r²SCAN+rVV10 of a compound with moments on an open d shell can be several times too narrow.", "r²SCAN+rVV10 can choose the wrong magnetic order, or give one to a crystal that really has none."], "caution": "The crystal's structure or ground state is in some doubt; see the notes after the results.", "structure": {"cell": {"a": 6.572, "b": 8.526, "c": 11.635, "beta": 124.27}, "sites": [["Pb", "4e", 0.2654, 0.1054, 0.7225], ["Au", "2a", 0, 0, 0], ["Br", "4e", 0.1257, 0.0365, 0.2501], ["Br", "4e", 0.2255, 0.6582, 0.0521], ["Br", "4e", 0.3884, 0.1599, 0.0575]], "relaxed_in": "r²SCAN+rVV10", "starting_structure": "a calculated one from the Alexandria database"}, "values": {"sites": {"Au": {"isomer_shift_mm_per_s": null, "quadrupole_splitting_mm_per_s": -0.5, "Vzz_1e21_V_per_m2": -4.41, "asymmetry": 0.64, "Vzz_axis": "towards a neighbouring Br", "contact_hyperfine_field_T": null}}}, "ground_state": {"method": "r²SCAN+rVV10", "program": "dft", "energy_above_hull_meV_per_atom": 29, "magnetic_order": "antiferromagnetic", "kind_of_order_is_decided_in_this_method": false}, "notes_on_the_results": {"notes": ["The parameters are for atoms at rest. Velocities are for the γ ray of 77.3 keV. The splitting has the sign of eQVzz, for the ground level's tabulated quadrupole moment Q of +547 mb (Stone, IAEA, INDC(NDS)-0833, 2021).", "At Au the isomer shift comes out as −2.39 mm/s.", "At Au the calculation gives a contact hyperfine field of size 96.0 T.", "By Löwdin's projections in the DFT code, Au's d orbitals hold 9.56 electrons, and dxy + dx²−y² − (dxz + dyz)/2 − dz² is +0.18, with z along the axis of Vzz. These counts move charge from anions to cations, so they compare only between sites with like neighbours, and to about 0.03 electron. A positive imbalance makes Vzz more positive, but uneven p orbitals, which aren't counted, often outweigh it.", "The isomer shift is against a source in Pt, from the density at the nucleus by a straight line that is fitted to the measured shifts of 12 sites. It misses those by nearly a fifth of their range, so the shift isn't given as a value.", "The remaining notes are on the crystal's structure and ground state.", "The crystal's relaxation moved far from the starting structure.", "The magnetic order is undecided, since the lowest states are too close to rank with confidence.", "The gap depends on the order: in r²SCAN+rVV10 and on the same k-points, another state, with a net moment of 1.0 μB per formula unit, has a gap that is 0.06 eV narrower.", "The ground state's band edges weren't searched for again with spin–orbit coupling, so its gap with that may be too wide."]}, "run_times": {"this_property": ["r²SCAN+rVV10 single point with electric field gradients (36 atoms, 40 k-points, spin-polarised): 65 s on 16 vCPUs (Intel Xeon).", "r²SCAN+rVV10 single point (36 atoms, 40 k-points, spin-polarised): 61 s on 16 vCPUs (AMD EPYC).", "Together these used 34 vCPU-minutes."]}}